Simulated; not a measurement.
{"formula": "AgZn2InS4", "space_group": "I-42m", "property": "point defect", "of": {"defect": "Zn on In's site"}, "method": {"name": "DD-RSH-CAM supercell at one k-point, with the atoms held where r²SCAN left them after a search in PBEsol, and corrected for its size", "program": "VASP 6.6.1, with our DFT code for the band gap and the permittivities, and pydefect 0.10.1 for the correction"}, "notes": ["Charges from +1 to −1 were calculated, in a supercell of 48 atoms whose images lie 10.5 Å apart. There, at one mean-value k-point, away from Γ, VASP relaxed nine defect structures with PBEsol, and then, with r²SCAN, the best at each charge that the defect held. A relaxation stops, often at its first step in the second functional, once it is predicted to gain under 4 meV more in the first or 8 meV in the second, and that gain is counted. One that runs out of steps may have up to 50 meV left. The size correction (after Kumagai and Oba) uses a static permittivity of 9.1 to 9.3 by axis.", "This Zn has no valence electron left to give once the defect's charge is −1, so at +1 the further holes are on the host's atoms. Only the nearest neighbours are listed, so longer bonds may be left out.", "The remaining notes are on the crystal's structure and ground state.", "r²SCAN puts Cu's and Ag's filled d levels too high, so such a compound's gap is typically 0.6 to 1.1 eV too narrow, and can close."], "caution": "Some of these results are doubtful; see the notes after them.", "structure": {"cell": {"a": 5.588, "c": 11.236}, "sites": [["Ag", "2a", 0, 0, 0], ["Zn", "4d", 0, 0.5, 0.25], ["In", "2b", 0, 0, 0.5], ["S", "8i", 0.2455, 0.2455, 0.3637]], "relaxed_in": "r²SCAN", "starting_structure": "a calculated one, made by putting other elements into a structure from the Materials Project or the Crystallography Open Database and relaxing it with the learned potential PET-OMat"}, "values": {"host_band_gap_eV": 2.75, "stable_charges": null, "transition_levels": [{"charges": "+1/-1", "above_valence_band_eV": null, "below_conduction_band_eV": null}]}, "ground_state": {"method": "r²SCAN", "program": "our DFT code", "energy_above_hull_meV_per_atom": 18, "magnetic_order": "none"}, "notes_on_the_results": {"notes": ["VASP then ran DD-RSH-CAM on two of the defect's structures and on the perfect cell, with the atoms held. Those are the states that were stable in r²SCAN or might become so, and the hybrid hasn't tested any other charge. The valence-band top is the perfect cell's highest level, moved by r²SCAN's step from its k-point to the true top, and the gap of 2.8 eV is DD-RSH-CAM's by our DFT code. DD-RSH-CAM's share of exact exchange falls from 100% at short range to 17% at long range, which is the inverse of the crystal's electronic permittivity, and is half way between at 0.4 Å.", "As the Fermi level rises through the gap, the defect's charge seems to go from +1 to −1. (+1/−1) isn't settled: at a charge of 0, the search for a trapped hole found only one that has at most a quarter of its orbital on any one atom, and whose depth this method can't give. Such a carrier can still be a small polaron that one atom shares with its neighbours. By r²SCAN or r²SCAN+rVV10, with the self-interaction taken out, most that we examined had over two thirds of their orbital on seven atoms. Whatever that state's energy, the charges +1 and −1 cross 0.64 eV above the valence-band top and 2.12 eV below the conduction-band bottom, so the acceptor level is at least that deep. The charge of +1 may not be stable at all, since the state at a charge of 0 may lie lower.", "Counting from the valence-band top, the study from r²SCAN's energies, in HSE06's gap of 2.2 eV, has (+1/−1) unsettled at 0.16 eV.", "At a charge of −1, it has 4 S at 2.35 Å, where In had 4 S at 2.47 Å. At a charge of +1, it has 4 S at 2.22 to 2.49 Å, where In had 4 S at 2.47 Å, and lies 0.5 Å off the site, and 2 S atoms have moved 0.9 Å off their sites, and two S have formed a bond of 2.13 Å."], "on_the_method": {"known_error": "This sort of defect wasn't checked systematically, but donors' levels deeper than 0.1 eV were 0.4 eV from measured ones on average, and anion vacancies' 0.2 eV."}}, "run_times": {"this_property": ["Our DFT code, r²SCAN DFPT permittivity and Born charges with their ground state (8 atoms, 5×5×5 k-mesh, 7×7×7 k-mesh for the density and further k-points of its own for the field's response): 27 s on 16 vCPUs (AMD EPYC).", "Our DFT code, RPA@r²SCAN dielectric matrix at one q-point with its ground state (8 atoms, 4 k-points, 732 empty bands, 150 eV screening cutoff): 15 s on 16 vCPUs (AMD EPYC).", "Our DFT code, DD-RSH-CAM single point (8 atoms, 75 k-points): 29 s on 16 vCPUs (AMD EPYC).", "Our DFT code, r²SCAN single point (8 atoms, 75 k-points): 9 s on 4 vCPUs (AMD EPYC).", "Our DFT code, HSE06 single point (8 atoms, 75 k-points): 25 s on 16 vCPUs (AMD EPYC).", "Our DFT code, r²SCAN single point with band energies (8 atoms, 147 k-points, bands at 4 k-points): 10 s on 4 vCPUs (AMD EPYC).", "Our DFT code, r²SCAN DFPT Γ-point phonons, permittivity and Born charges with their ground state (8 atoms, 5×5×5 k-mesh, 7×7×7 k-mesh for the density and further k-points of its own for the field's response): 28 s on 16 vCPUs (AMD EPYC).", "pydefect, finite-size charge corrections, 13 runs: 2 to 3 s each on 4 vCPUs, summing to 33 s.", "Its runs, timed or not, include those on the perfect crystal, and the semilocal search for the defect's structures."]}}